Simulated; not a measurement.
{"formula": "NiAg3Au12", "space_group": "P4/mmm", "property": "Bader charges", "method": {"name": "r²SCAN, with Bader's analysis of the density", "program": "our DFT code", "known_error": "In our tests on over 100 crystals, our DFT code's and VASP's mean charges of an element differed by 0.01 e in the median, and by about 0.3 e at most, in perchlorates, where our DFT code's match a calculation with all the electrons."}, "notes": ["A Bader charge is not an oxidation state: in a salt it's usually smaller, and in an alloy it also counts how the atoms share the space.", "Our own script averages the atoms' charges, and gives any maximum of the density on a bond between two like atoms of a non-metal or metalloid to those atoms.", "Electrons between the atoms, as in an electride, count as an atom's unless the density has a maximum there.", "The values leave out spin–orbit coupling."], "caution": "The crystal's structure or ground state is in some doubt; see the notes after the results.", "values": {"mean_charges_e": {"Ni": 0.39, "Ag": 0.3, "Au": -0.11}, "mean_basin_volumes_Å3": {"Ni": 11.6, "Ag": 15.1, "Au": 18.0}}, "structure": {"cell": {"a": 4.091, "c": 16.29}, "sites": [["Ni", "1a", 0, 0, 0], ["Ag", "1b", 0, 0, 0.5], ["Ag", "2g", 0, 0, 0.2447], ["Au", "1c", 0.5, 0.5, 0], ["Au", "1d", 0.5, 0.5, 0.5], ["Au", "2h", 0.5, 0.5, 0.2447], ["Au", "4i", 0, 0.5, 0.1171], ["Au", "4i", 0, 0.5, 0.3723]], "relaxed_in": "r²SCAN", "starting_structure": "a calculated one from the Alexandria database"}, "ground_state": {"method": "r²SCAN", "program": "our DFT code", "energy_above_hull_meV_per_atom": 29, "magnetic_order": "antiferromagnetic", "kind_of_order_is_decided_in_this_method": false}, "notes_on_the_results": {"notes": ["The remaining notes are on the crystal's structure and ground state.", "The magnetic order is undecided, since the lowest states are too close to rank with confidence. Only some starts reach its moments, and DFT often gives such a metal moments that the real one lacks, so this one's may not be real."]}, "run_times": {"this_property": ["Our DFT code, r²SCAN single point with Bader charges (32 atoms, 384 k-points, spin-polarised): 5.9 min on 16 vCPUs (Intel Xeon)."]}}